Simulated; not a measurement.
{"formula": "Rb2TeI4Br2", "space_group": "C2/m", "property": "band gap", "method": {"name": "HSE06, without phonons or spin–orbit coupling, but for the values that name the coupling", "program": "dft", "known_error": "In our tests on 150 semiconductors to which it gave 1 to 4 eV, HSE06 missed the measured gap by 0.3 eV on average, and was up to about 1 eV too narrow in ionic ones."}, "notes": ["The change that spin–orbit coupling makes to the gap is from HSE06 made self-consistent with it.", "In our tests on 16 gaps under 4 eV, HSE06 with the coupling was 0.2 eV narrower than measured on average, and it can be 1 eV narrower in an ionic crystal.", "Coordinates of k are in the reciprocal axes of the conventional cell."], "structure": {"cell": {"a": 13.539, "b": 8.131, "c": 8.327, "beta": 128.76}, "sites": [["Rb", "4i", 0.2485, 0, 0.7786], ["Te", "2a", 0, 0, 0], ["I", "8j", 0.0329, 0.2539, 0.282], ["Br", "4i", 0.2533, 0, 0.2002]], "relaxed_in": "r²SCAN+rVV10", "starting_structure": "a calculated one from the Alexandria database"}, "values": {"band_gap_eV": 2.04, "gap_type": "indirect", "valence_top_at": "zone-boundary point k = (0.5, 0.5, −0.5)", "conduction_bottom_at": "zone-boundary point k = (1, 0, −0.5)", "least_direct_gap_eV": 2.36, "least_direct_gap_at": "zone-boundary point k = (0.5, 0.5, 0)", "band_gap_with_spin_orbit_eV": 1.89, "least_direct_gap_with_spin_orbit_eV": 2.1}, "ground_state": {"method": "r²SCAN+rVV10", "program": "dft", "energy_above_hull_meV_per_atom": 5, "band_gap_eV": 1.7, "band_gap_with_spin_orbit_eV": 1.57, "magnetic_order": "none"}, "run_times": {"this_property": ["HSE06 single point with band energies, 2 runs (9 atoms): 11 s (16 k-points, bands at 2 k-points) and 22 s (3×3×3 k-mesh, bands at 7 k-points) on 16 vCPUs (Intel Xeon).", "HSE06+SOC single point with band energies (9 atoms, 16 k-points, bands at 2 k-points): 2.0 min on 16 vCPUs (Intel Xeon).", "Together these used 41 vCPU-minutes."]}}